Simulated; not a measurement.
{"formula": "CsAc2F7", "space_group": "Cmmm", "property": "spin–orbit splittings at the band edges", "method": {"name": "r²SCAN with spin–orbit coupling", "program": "dft", "known_error": "In our tests on 11 semiconductors with no atom heavier than tellurium, r²SCAN's split-off energies were typically 5% under the measured ones (in Carrier and Wei, arXiv:cond-mat/0403409), while its gaps are usually too narrow, and its spin splittings have had only one test against measurement (Sakano et al., arXiv:1205.3005)."}, "notes": ["The bands, and so the gap, were made self-consistent with spin–orbit coupling, with no atom moved.", "The crystal has an inversion, which with time reversal keeps every level twofold, so no band's spins are split.", "The remaining notes are on the crystal's structure and ground state.", "The gap of a halide in r²SCAN is typically 25 to 35% too narrow, by our tests.", "With spin–orbit coupling a gap in r²SCAN is usually too narrow, so it needn't be nearer the real one than the gap without."], "values": {"r²SCAN_gap_without_the_coupling_eV": 6.44, "r²SCAN_gap_with_the_coupling_eV": 6.25, "valence_top_at": "Γ", "conduction_bottom_at": "Γ", "valence_spin_splitting_meV": 0, "valence_spin_splitting_coefficient_α_eV_Å": 0, "conduction_spin_splitting_meV": 0, "conduction_spin_splitting_coefficient_α_eV_Å": 0}, "structure": {"cell": {"a": 7.813, "b": 12.426, "c": 4.799}, "sites": [["Cs", "2a", 0, 0, 0], ["Ac", "4j", 0, 0.3051, 0.5], ["F", "2c", 0.5, 0, 0.5], ["F", "4i", 0, 0.2751, 0], ["F", "8q", 0.1908, 0.1446, 0.5]], "relaxed_in": "r²SCAN", "starting_structure": "a calculated one, made by putting other elements into a structure from the Materials Project or the Crystallography Open Database and relaxing it with the learned potential PET-OMat"}, "ground_state": {"method": "r²SCAN", "program": "dft", "energy_above_hull_meV_per_atom": 110, "magnetic_order": "none"}, "notes_on_the_results": {"notes": ["Without the coupling, neither edge is a threefold level that lies clear of the other bands, so no split-off energy is given."]}, "run_times": {"this_property": ["r²SCAN+SOC single point with band energies (10 atoms, 45 k-points, with a search for the band edges over many further k-points): 49 s on 16 vCPUs (AMD EPYC)."]}}